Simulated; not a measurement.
{"formula": "BaCu2SnSe3S", "space_group": "P1", "property": "spin–orbit splittings at the band edges", "method": {"name": "r²SCAN with spin–orbit coupling", "program": "dft", "known_error": "In our tests on 11 semiconductors with no atom heavier than tellurium, r²SCAN's split-off energies were typically 5% under the measured ones (in Carrier and Wei, arXiv:cond-mat/0403409), while its gaps are usually too narrow, and its spin splittings have had only one test against measurement (Sakano et al., arXiv:1205.3005)."}, "notes": ["The bands, and so the gap, were made self-consistent with spin–orbit coupling, with no atom moved.", "Coordinates of k are in the reciprocal axes of the conventional cell.", "The remaining notes are on the crystal's structure and ground state.", "r²SCAN+rVV10 puts Cu's and Ag's filled d levels too high, so such a compound's gap is typically 0.6 to 1.1 eV too narrow, and can close."], "caution": "Some of these results are doubtful; see the notes after them.", "structure": {"cell": {"a": 6.521, "b": 6.429, "c": 6.501, "alpha": 60.07, "beta": 60.65, "gamma": 78.35}, "sites": [["Ba", "1a", 0, 0, 0], ["Cu", "1a", 0.3842, 0.7871, 0.3246], ["Cu", "1a", 0.6174, 0.2176, 0.5267], ["Sn", "1a", 0.4935, 0.4871, 1.0019], ["Se", "1a", 0.1437, 0.4969, 0.4133], ["Se", "1a", 0.4964, 0.8526, 0.582], ["Se", "1a", 0.8414, 0.4907, 0.0769], ["S", "1a", 0.4998, 0.1378, 0.9413]], "relaxed_in": "r²SCAN+rVV10", "starting_structure": "a calculated one from the Open Quantum Materials Database"}, "values": {"r²SCAN_gap_without_the_coupling_eV": 1.01, "r²SCAN_gap_with_the_coupling_eV": 1.01, "valence_top_at": "near k = (0.02, 0, 0)", "conduction_bottom_at": "Γ", "valence_spin_splitting_meV": 4, "valence_spin_splitting_coefficient_α_eV_Å": 0.16, "conduction_spin_splitting_meV": 0, "conduction_spin_splitting_coefficient_α_eV_Å": 0.21}, "measured": ["Measured on Cu2BaSnSe3S (P31): band gap 1.55 eV."], "ground_state": {"method": "r²SCAN+rVV10", "program": "dft", "energy_above_hull_meV_per_atom": 35, "magnetic_order": "none"}, "notes_on_the_results": {"notes": ["r²SCAN's gap with the coupling, 1.01 eV, is well under HSE06's with spin–orbit coupling, 1.73, which can make the spin splittings many times too large.", "Without the coupling, neither edge is a threefold level that lies clear of the other bands, so no split-off energy is given.", "Spins at the valence edge: the band's two branches lie 3.9 meV apart. The edge lies 0.023 Å⁻¹ from Γ, where time reversal makes them meet, and 1.1 meV higher than the band there. Near Γ they part by 2αk, with a linear coefficient α of 0.16 eV Å along [1 1 3], 0.10 roughly along [3 2 −3], and next to nothing at right angles to both. The edge's offset is partly in a direction with less splitting, and parts the levels only as 0.012 Å⁻¹ would at the largest α. The spins mix Rashba's pattern with a radial one. Their component along any one axis makes up at most 73% of their squared length, with each direction of k weighted by its splitting squared. Rashba's pattern makes up 16% of the spins' squared length, with the same weights.", "Spins at the conduction edge: the band's two branches lie within 1 meV of each other. Near Γ they part by 2αk, with a linear coefficient α of 0.21 eV Å roughly along [0 2 −3], 0.09 roughly along [2 0 −1], and next to nothing at right angles to both. The spins mix Rashba's pattern with Dresselhaus's. Their component along any one axis makes up at most 83% of their squared length, with each direction of k weighted by its splitting squared. Rashba's pattern makes up 84% of the spins' squared length, with the same weights.", "The remaining notes are on the crystal's structure and ground state.", "The crystal's relaxation moved far from the starting structure."]}, "run_times": {"this_property": ["r²SCAN single point (8 atoms, 4×4×4 k-mesh): 14 s on 4 vCPUs (AMD EPYC).", "r²SCAN single point (8 atoms, 6×6×6 k-mesh): 20 s on 16 vCPUs (AMD EPYC).", "r²SCAN single point with band energies (8 atoms, 4×4×4 k-mesh, bands at 228 k-points): 21 s on 16 vCPUs (AMD EPYC).", "r²SCAN single point with band energies (8 atoms, 4×4×4 k-mesh, bands at 7 k-points): 28 s on 4 vCPUs (AMD EPYC).", "r²SCAN+SOC single point with band energies (8 atoms, 4×4×4 k-mesh, with a search for the band edges over many further k-points): 53 s on 16 vCPUs (AMD EPYC).", "Together these used 28 vCPU-minutes."]}}